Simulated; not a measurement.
{"material": "amorphous Nd₀.₉La₀.₁O₁.₅ on 4H-SiC", "family": "amorphous insulators on GaN and silicon carbide", "design": {"channel": "4H-SiC", "host": "Nd", "guest": "La", "share": 0.1, "nitrogen": 0}, "what": "one periodic stack of partly crystallised Nd₀.₉La₀.₁O₁.₅ and 4H-SiC(0001), with two interfaces", "formula": "La3Nd31C120H24O63Si120", "method": "Quenched from the melt with the learned potential PET-MAD, and partly relaxed in r²SCAN (our DFT code) with the channel's inner planes held. The barriers use this stack's line-up, HSE06 edges for the channel, and dielectric-dependent PBE0 edges for the vibrating glass. The channel is two mirrored halves, whose backs are capped with hydrogen and face each other across a gap.", "check_against_measurements": {"summary": "Barriers for holes were compared with 18 photoemission values from three groups, mostly of simple oxides on GaN. A change of insulator within one group's values was 0.63 eV off, against 1.03 eV for predicting no change, but among the metal oxides alone it was hardly better than predicting no change. Barriers for electrons failed the same check (1.6 eV off, no better than no change), and oxynitrides, the interface's own dipole and the other properties are unchecked.", "properties": {"barrier for holes": {"bar": "missed, with an error in a change of 0.63 eV, where 0.5 was allowed and predicting no change gives 1.03", "least_change_taken_as_resolved": "0.65 eV"}}, "failed": {"barrier for electrons": "an error in a change of 1.63 eV, against a bar of 0.50 and 1.60 for predicting no change"}}, "known_limit": "Against 12 measured cases on GaN and SiC, ten of this method's conduction edges were within about 0.8 eV, as often high as low. MgO's was about 3 eV too low, and that of an oxide of Al and Ti 1.5 eV too high. So a change in the barrier for electrons between insulators was no better than predicting none. Where our DFT code holds a lanthanide's 4f shell in the core, it uses pslibrary's PAW files with an added f projector. That projector was set by agreement with VASP, so a repeat in VASP isn't wholly independent.", "caveats": ["The learned potential treated Nd as La. DFT has Nd with its 4f shell in the core, so the edges leave out any 4f levels.", "By our own rule, a cell is partly crystallised if its cations' strongest Bragg peak is over half a perfect crystal's. Glassy ones have 0.15 to 0.4 of it, and some lie between.", "The hybrid's gaps of these glasses can miss those of real films by about 2 eV either way. Silica's is 9.9 eV against a measured 8.9 (Afanas'ev and Stesmans, 2000), and MgO's barriers on GaN are 2.3 eV for holes and 0.1 for electrons, against a measured 1.2 and 2.8 (Supardan and colleagues, 2019)."], "caution": "Some of these results are doubtful; see the notes after them.", "quench_ps": 13.8, "partly_crystallised": true, "strongest_bragg_peak_of_the_cations": 0.559, "barriers_ev": {"electrons": 0.321, "holes": 1.486}, "r2scan_gap_at_one_k_point_ev": 1.759, "largest_force_left_ev_angstrom": 0.364, "structure_from_learned_potential": {"lattice_angstrom": [[9.228, 5.328, 0.0], [-9.228, 5.328, 0.0], [0.0, 0.0, 46.459]], "sites_fractional": [["Si", 0.004, 0.5085, 0.5907], ["Si", 0.167, 0.8388, 0.59], ["Si", 0.9929, 0.9954, 0.5901], ["Si", 0.1603, 0.3301, 0.5912], ["Si", 0.3353, 0.6699, 0.5918], ["Si", 0.3301, 0.1668, 0.5903], ["Si", 0.5035, 0.4988, 0.5904], ["Si", 0.666, 0.8313, 0.5892], ["Si", 0.498, 0.0044, 0.5908], ["Si", 0.6717, 0.3358, 0.591], ["Si", 0.835, 0.6677, 0.5853], ["Si", 0.8289, 0.1621, 0.591], ["C", 0.1702, 0.6715, 0.5768], ["C", 0.3329, 0.0028, 0.576], ["C", 0.1622, 0.1649, 0.5769], ["C", 0.3332, 0.4993, 0.5781], ["C", 0.4999, 0.8358, 0.5771], ["C", 0.5016, 0.3324, 0.577], ["C", 0.6654, 0.6654, 0.5752], ["C", 0.8306, 0.9989, 0.5759], ["C", 0.6664, 0.1678, 0.5767], ["C", 0.8351, 0.5002, 0.5758], ["C", 0.0007, 0.8351, 0.5751], ["C", 0.9966, 0.3346, 0.5776], ["Si", 0.1677, 0.6675, 0.5361], ["Si", 0.3334, 0.0006, 0.5358], ["Si", 0.1657, 0.1664, 0.5361], ["Si", 0.3331, 0.4998, 0.5366], ["Si", 0.4996, 0.8339, 0.5362], ["Si", 0.5002, 0.3328, 0.5361], ["Si", 0.6664, 0.6663, 0.535], ["Si", 0.8328, 0.0002, 0.5356], ["Si", 0.6665, 0.1668, 0.5361], ["Si", 0.8336, 0.4997, 0.5353], ["Si", 0.0003, 0.8337, 0.535], ["Si", 0.9992, 0.3335, 0.5364], ["C", 0.1667, 0.5, 0.5222], ["C", 0.3333, 0.8333, 0.5222], ["C", 0.1667, 1.0, 0.5222], ["C", 0.3333, 0.3333, 0.5222], ["C", 0.5, 0.6667, 0.5222], ["C", 0.5, 0.1667, 0.5222], ["C", 0.6667, 0.5, 0.5222], ["C", 0.8333, 0.8333, 0.5222], ["C", 0.6667, 1.0, 0.5222], ["C", 0.8333, 0.3333, 0.5222], ["C", 0.0, 0.6667, 0.5222], ["C", 0.0, 0.1667, 0.5222], ["Si", 0.1667, 0.5, 0.4815], ["Si", 0.3333, 0.8333, 0.4815], ["Si", 0.1667, 1.0, 0.4815], ["Si", 0.3333, 0.3333, 0.4815], ["Si", 0.5, 0.6667, 0.4815], ["Si", 0.5, 0.1667, 0.4815], ["Si", 0.6667, 0.5, 0.4815], ["Si", 0.8333, 0.8333, 0.4815], ["Si", 0.6667, 1.0, 0.4815], ["Si", 0.8333, 0.3333, 0.4815], ["Si", 0.0, 0.6667, 0.4815], ["Si", 0.0, 0.1667, 0.4815], ["C", 0.1667, 0.6667, 0.4679], ["C", 0.3333, 0.0, 0.4679], ["C", 0.1667, 0.1667, 0.4679], ["C", 0.3333, 0.5, 0.4679], ["C", 0.5, 0.8333, 0.4679], ["C", 0.5, 0.3333, 0.4679], ["C", 0.6667, 0.6667, 0.4679], ["C", 0.8333, 0.0, 0.4679], ["C", 0.6667, 0.1667, 0.4679], ["C", 0.8333, 0.5, 0.4679], ["C", 0.0, 0.8333, 0.4679], ["C", 0.0, 0.3333, 0.4679], ["Si", 0.1667, 0.6667, 0.4273], ["Si", 0.3333, 0.0, 0.4273], ["Si", 0.1667, 0.1667, 0.4273], ["Si", 0.3333, 0.5, 0.4273], ["Si", 0.5, 0.8333, 0.4273], ["Si", 0.5, 0.3333, 0.4273], ["Si", 0.6667, 0.6667, 0.4273], ["Si", 0.8333, 0.0, 0.4273], ["Si", 0.6667, 0.1667, 0.4273], ["Si", 0.8333, 0.5, 0.4273], ["Si", 0.0, 0.8333, 0.4273], ["Si", 0.0, 0.3333, 0.4273], ["C", 1.0, 0.5, 0.4138], ["C", 0.1667, 0.8333, 0.4138], ["C", 0.0, 0.0, 0.4138], ["C", 0.1667, 0.3333, 0.4138], ["C", 0.3333, 0.6667, 0.4138], ["C", 0.3333, 0.1667, 0.4138], ["C", 0.5, 0.5, 0.4138], ["C", 0.6667, 0.8333, 0.4138], ["C", 0.5, 1.0, 0.4138], ["C", 0.6667, 0.3333, 0.4138], ["C", 0.8333, 0.6667, 0.4138], ["C", 0.8333, 0.1667, 0.4138], ["Si", 1.0, 0.5, 0.3731], ["Si", 0.1667, 0.8333, 0.3731], ["Si", 0.0, 0.0, 0.3731], ["Si", 0.1667, 0.3333, 0.3731], ["Si", 0.3333, 0.6667, 0.3731], ["Si", 0.3333, 0.1667, 0.3731], ["Si", 0.5, 0.5, 0.3731], ["Si", 0.6667, 0.8333, 0.3731], ["Si", 0.5, 1.0, 0.3731], ["Si", 0.6667, 0.3333, 0.3731], ["Si", 0.8333, 0.6667, 0.3731], ["Si", 0.8333, 0.1667, 0.3731], ["C", 0.1667, 0.6667, 0.3595], ["C", 0.3333, 0.0, 0.3595], ["C", 0.1667, 0.1667, 0.3595], ["C", 0.3333, 0.5, 0.3595], ["C", 0.5, 0.8333, 0.3595], ["C", 0.5, 0.3333, 0.3595], ["C", 0.6667, 0.6667, 0.3595], ["C", 0.8333, 0.0, 0.3595], ["C", 0.6667, 0.1667, 0.3595], ["C", 0.8333, 0.5, 0.3595], ["C", 0.0, 0.8333, 0.3595], ["C", 0.0, 0.3333, 0.3595], ["H", 0.1667, 0.6667, 0.3365], ["H", 0.3333, 0.0, 0.3365], ["H", 0.1667, 0.1667, 0.3365], ["H", 0.3333, 0.5, 0.3365], ["H", 0.5, 0.8333, 0.3365], ["H", 0.5, 0.3333, 0.3365], ["H", 0.6667, 0.6667, 0.3365], ["H", 0.8333, 0.0, 0.3365], ["H", 0.6667, 0.1667, 0.3365], ["H", 0.8333, 0.5, 0.3365], ["H", 0.0, 0.8333, 0.3365], ["H", 0.0, 0.3333, 0.3365], ["Si", 0.0024, 0.5003, 0.0069], ["Si", 0.1591, 0.8277, 0.0001], ["Si", 0.0009, 0.0021, 0.9989], ["Si", 0.1706, 0.3382, 0.9998], ["Si", 0.3291, 0.6667, 0.0002], ["Si", 0.3347, 0.1687, 0.9979], ["Si", 0.4994, 0.5052, 0.9995], ["Si", 0.6673, 0.8352, 0.9978], ["Si", 0.4994, 0.0006, 0.9992], ["Si", 0.6702, 0.3327, 0.9983], ["Si", 0.8309, 0.6656, 0.0001], ["Si", 0.8367, 0.1685, 0.9991], ["C", 0.1672, 0.6691, 0.0155], ["C", 0.33, 0.9988, 0.0123], ["C", 0.1687, 0.1687, 0.0126], ["C", 0.3338, 0.5029, 0.0141], ["C", 0.4998, 0.8338, 0.0126], ["C", 0.5027, 0.3355, 0.0118], ["C", 0.6668, 0.6692, 0.0132], ["C", 0.8336, 0.0009, 0.0127], ["C", 0.668, 0.1672, 0.0129], ["C", 0.8322, 0.4994, 0.0141], ["C", 0.997, 0.8334, 0.0135], ["C", 0.0017, 0.3321, 0.0146], ["Si", 0.1672, 0.6675, 0.0554], ["Si", 0.3326, 0.0, 0.0535], ["Si", 0.1673, 0.1669, 0.0536], ["Si", 0.3337, 0.5005, 0.0542], ["Si", 0.5005, 0.8335, 0.0536], ["Si", 0.5003, 0.3334, 0.0533], ["Si", 0.6666, 0.6676, 0.0538], ["Si", 0.833, 0.9998, 0.0536], ["Si", 0.6667, 0.1666, 0.0537], ["Si", 0.8325, 0.4996, 0.0548], ["Si", 0.9994, 0.8338, 0.054], ["Si", 0.0003, 0.3326, 0.0549], ["C", 0.1667, 0.5, 0.0676], ["C", 0.3333, 0.8333, 0.0676], ["C", 0.1667, 1.0, 0.0676], ["C", 0.3333, 0.3333, 0.0676], ["C", 0.5, 0.6667, 0.0676], ["C", 0.5, 0.1667, 0.0676], ["C", 0.6667, 0.5, 0.0676], ["C", 0.8333, 0.8333, 0.0676], ["C", 0.6667, 1.0, 0.0676], ["C", 0.8333, 0.3333, 0.0676], ["C", 0.0, 0.6667, 0.0676], ["C", 0.0, 0.1667, 0.0676], ["Si", 0.1667, 0.5, 0.1084], ["Si", 0.3333, 0.8333, 0.1084], ["Si", 0.1667, 1.0, 0.1084], ["Si", 0.3333, 0.3333, 0.1084], ["Si", 0.5, 0.6667, 0.1084], ["Si", 0.5, 0.1667, 0.1084], ["Si", 0.6667, 0.5, 0.1084], ["Si", 0.8333, 0.8333, 0.1084], ["Si", 0.6667, 1.0, 0.1084], ["Si", 0.8333, 0.3333, 0.1084], ["Si", 0.0, 0.6667, 0.1084], ["Si", 0.0, 0.1667, 0.1084], ["C", 0.1667, 0.6667, 0.122], ["C", 0.3333, 0.0, 0.122], ["C", 0.1667, 0.1667, 0.122], ["C", 0.3333, 0.5, 0.122], ["C", 0.5, 0.8333, 0.122], ["C", 0.5, 0.3333, 0.122], ["C", 0.6667, 0.6667, 0.122], ["C", 0.8333, 0.0, 0.122], ["C", 0.6667, 0.1667, 0.122], ["C", 0.8333, 0.5, 0.122], ["C", 0.0, 0.8333, 0.122], ["C", 0.0, 0.3333, 0.122], ["Si", 0.1667, 0.6667, 0.1626], ["Si", 0.3333, 0.0, 0.1626], ["Si", 0.1667, 0.1667, 0.1626], ["Si", 0.3333, 0.5, 0.1626], ["Si", 0.5, 0.8333, 0.1626], ["Si", 0.5, 0.3333, 0.1626], ["Si", 0.6667, 0.6667, 0.1626], ["Si", 0.8333, 0.0, 0.1626], ["Si", 0.6667, 0.1667, 0.1626], ["Si", 0.8333, 0.5, 0.1626], ["Si", 0.0, 0.8333, 0.1626], ["Si", 0.0, 0.3333, 0.1626], ["C", 1.0, 0.5, 0.176], ["C", 0.1667, 0.8333, 0.176], ["C", 0.0, 0.0, 0.176], ["C", 0.1667, 0.3333, 0.176], ["C", 0.3333, 0.6667, 0.176], ["C", 0.3333, 0.1667, 0.176], ["C", 0.5, 0.5, 0.176], ["C", 0.6667, 0.8333, 0.176], ["C", 0.5, 1.0, 0.176], ["C", 0.6667, 0.3333, 0.176], ["C", 0.8333, 0.6667, 0.176], ["C", 0.8333, 0.1667, 0.176], ["Si", 1.0, 0.5, 0.2168], ["Si", 0.1667, 0.8333, 0.2168], ["Si", 0.0, 0.0, 0.2168], ["Si", 0.1667, 0.3333, 0.2168], ["Si", 0.3333, 0.6667, 0.2168], ["Si", 0.3333, 0.1667, 0.2168], ["Si", 0.5, 0.5, 0.2168], ["Si", 0.6667, 0.8333, 0.2168], ["Si", 0.5, 1.0, 0.2168], ["Si", 0.6667, 0.3333, 0.2168], ["Si", 0.8333, 0.6667, 0.2168], ["Si", 0.8333, 0.1667, 0.2168], ["C", 0.1667, 0.6667, 0.2304], ["C", 0.3333, 0.0, 0.2304], ["C", 0.1667, 0.1667, 0.2304], ["C", 0.3333, 0.5, 0.2304], ["C", 0.5, 0.8333, 0.2304], ["C", 0.5, 0.3333, 0.2304], ["C", 0.6667, 0.6667, 0.2304], ["C", 0.8333, 0.0, 0.2304], ["C", 0.6667, 0.1667, 0.2304], ["C", 0.8333, 0.5, 0.2304], ["C", 0.0, 0.8333, 0.2304], ["C", 0.0, 0.3333, 0.2304], ["H", 0.1667, 0.6667, 0.2534], ["H", 0.3333, 0.0, 0.2534], ["H", 0.1667, 0.1667, 0.2534], ["H", 0.3333, 0.5, 0.2534], ["H", 0.5, 0.8333, 0.2534], ["H", 0.5, 0.3333, 0.2534], ["H", 0.6667, 0.6667, 0.2534], ["H", 0.8333, 0.0, 0.2534], ["H", 0.6667, 0.1667, 0.2534], ["H", 0.8333, 0.5, 0.2534], ["H", 0.0, 0.8333, 0.2534], ["H", 0.0, 0.3333, 0.2534], ["Nd", 0.4031, 0.1596, 0.7909], ["O", 0.1371, 0.7995, 0.9654], ["Nd", 0.9312, 0.6964, 0.8585], ["O", 0.1771, 0.5112, 0.8168], ["O", 0.0088, 0.5309, 0.6255], ["O", 0.159, 0.7263, 0.8527], ["Nd", 0.9549, 0.3227, 0.7981], ["O", 0.9027, 0.4633, 0.7644], ["O", 0.6205, 0.6207, 0.9032], ["O", 0.6747, 0.1621, 0.6834], ["O", 0.1839, 0.9578, 0.7738], ["O", 0.1382, 0.7194, 0.7201], ["O", 0.4888, 0.408, 0.7762], ["O", 0.6922, 0.3409, 0.963], ["O", 0.6324, 0.9898, 0.7457], ["Nd", 0.9119, 0.3445, 0.6575], ["O", 0.5227, 0.7291, 0.8264], ["O", 0.6539, 0.2285, 0.7962], ["O", 0.3132, 0.9886, 0.6804], ["O", 0.5227, 0.5026, 0.6255], ["Nd", 0.4471, 0.3661, 0.7233], ["O", 0.4942, 0.5169, 0.9647], ["O", 0.8178, 0.1461, 0.6259], ["O", 0.0024, 0.0027, 0.9639], ["O", 0.3573, 0.7419, 0.7676], ["Nd", 0.6471, 0.2726, 0.8527], ["O", 0.3961, 0.5459, 0.7306], ["La", 0.0657, 0.2026, 0.9286], ["O", 0.0614, 0.2312, 0.8615], ["O", 0.9768, 0.7557, 0.6749], ["La", 0.1784, 0.7427, 0.7995], ["O", 0.4499, 0.8943, 0.9098], ["Nd", 0.7256, 0.2327, 0.7327], ["O", 0.133, 0.3533, 0.7654], ["O", 0.8282, 0.6487, 0.9654], ["O", 0.5747, 0.2239, 0.9017], ["Nd", 0.2127, 0.1323, 0.8657], ["Nd", 0.9444, 0.5104, 0.9435], ["Nd", 0.1316, 0.027, 0.6603], ["O", 0.1537, 0.4942, 0.6777], ["O", 0.8903, 0.4171, 0.8411], ["Nd", 0.0959, 0.4676, 0.8683], ["O", 0.9731, 0.9712, 0.6245], ["O", 0.9625, 0.3531, 0.9118], ["O", 0.6665, 0.8133, 0.6239], ["O", 0.8259, 0.0057, 0.9078], ["O", 0.7831, 0.7254, 0.7557], ["O", 0.346, 0.612, 0.8828], ["Nd", 0.4916, 0.5265, 0.8611], ["O", 0.4373, 0.803, 0.694], ["O", 0.6914, 0.3471, 0.626], ["Nd", 0.8419, 0.0238, 0.8574], ["O", 0.1626, 0.854, 0.6244], ["O", 0.4877, 0.1779, 0.739], ["Nd", 0.5066, 0.2163, 0.6595], ["O", 0.9052, 0.4215, 0.7061], ["Nd", 0.2899, 0.9622, 0.9335], ["Nd", 0.3617, 0.9223, 0.7261], ["O", 0.9467, 0.7107, 0.8059], ["Nd", 0.892, 0.6352, 0.7182], ["Nd", 0.9585, 0.9167, 0.7879], ["Nd", 0.4568, 0.6839, 0.9309], ["Nd", 0.5228, 0.3758, 0.9303], ["La", 0.4118, 0.8357, 0.8612], ["O", 0.6507, 0.4888, 0.6933], ["Nd", 0.6179, 0.9415, 0.658], ["O", 0.3046, 0.6626, 0.9659], ["O", 0.339, 0.6739, 0.627], ["Nd", 0.1483, 0.5107, 0.7274], ["O", 0.6679, 0.8347, 0.9625], ["O", 0.3859, 0.95, 0.8156], ["O", 0.8484, 0.0584, 0.8035], ["O", 0.3285, 0.3246, 0.8989], ["O", 0.1465, 0.3229, 0.6263], ["O", 0.9938, 0.9368, 0.8411], ["Nd", 0.7582, 0.6786, 0.6505], ["O", 0.4991, 0.0067, 0.9643], ["Nd", 0.7374, 0.5078, 0.7914], ["Nd", 0.6044, 0.7728, 0.726], ["O", 0.307, 0.2663, 0.6825], ["Nd", 0.6803, 0.1028, 0.9276], ["Nd", 0.3608, 0.5364, 0.7866], ["Nd", 0.3299, 0.468, 0.6559], ["O", 0.7272, 0.8216, 0.6841], ["O", 0.6957, 0.5279, 0.8418], ["O", 0.1137, 0.9879, 0.9063], ["O", 0.8539, 0.1841, 0.9645], ["O", 0.1699, 0.3492, 0.9653], ["O", 0.4953, 0.0152, 0.6258], ["Nd", 0.5939, 0.9561, 0.797], ["O", 0.3245, 0.1684, 0.6253], ["O", 0.6427, 0.049, 0.8509], ["Nd", 0.8611, 0.8149, 0.9295], ["O", 0.9317, 0.6429, 0.9079], ["Nd", 0.1994, 0.7352, 0.6615], ["O", 0.3414, 0.1713, 0.9624], ["O", 0.4187, 0.2642, 0.8377]]}, "structure_after_r2scan": {"lattice_angstrom": [[9.228, 5.328, 0.0], [-9.228, 5.328, 0.0], [0.0, 0.0, 46.459]], "sites_fractional": [["Si", 0.0044, 0.5072, 0.5911], ["Si", 0.1685, 0.8366, 0.5901], ["Si", 0.9916, 0.994, 0.5906], ["Si", 0.1598, 0.3277, 0.5911], ["Si", 0.3347, 0.6677, 0.5922], ["Si", 0.3292, 0.1647, 0.5901], ["Si", 0.5033, 0.4979, 0.5915], ["Si", 0.666, 0.8336, 0.5901], ["Si", 0.498, 0.0033, 0.5909], ["Si", 0.6691, 0.333, 0.5916], ["Si", 0.8347, 0.6667, 0.5807], ["Si", 0.829, 0.1624, 0.5918], ["C", 0.1698, 0.6696, 0.577], ["C", 0.3327, 0.0013, 0.5761], ["C", 0.1613, 0.1627, 0.577], ["C", 0.3335, 0.4981, 0.5785], ["C", 0.4993, 0.8343, 0.5775], ["C", 0.5008, 0.332, 0.5775], ["C", 0.6659, 0.666, 0.5761], ["C", 0.8308, 0.9991, 0.5764], ["C", 0.6664, 0.1672, 0.577], ["C", 0.834, 0.4991, 0.5764], ["C", 0.0011, 0.8338, 0.5754], ["C", 0.9965, 0.3341, 0.5778], ["Si", 0.1681, 0.6672, 0.5363], ["Si", 0.3337, 0.0001, 0.5359], ["Si", 0.1652, 0.166, 0.5363], ["Si", 0.333, 0.4991, 0.5369], ["Si", 0.4996, 0.8341, 0.5365], ["Si", 0.4996, 0.3323, 0.5364], ["Si", 0.6657, 0.6665, 0.5348], ["Si", 0.8329, 0.0008, 0.536], ["Si", 0.6662, 0.1664, 0.5364], ["Si", 0.8334, 0.4986, 0.5349], ["Si", 0.0012, 0.8343, 0.5346], ["Si", 0.9994, 0.3333, 0.5366], ["C", 0.1667, 0.5, 0.5222], ["C", 0.3333, 0.8333, 0.5222], ["C", 0.1667, 1.0, 0.5222], ["C", 0.3333, 0.3333, 0.5222], ["C", 0.5, 0.6667, 0.5222], ["C", 0.5, 0.1667, 0.5222], ["C", 0.6667, 0.5, 0.5222], ["C", 0.8333, 0.8333, 0.5222], ["C", 0.6667, 1.0, 0.5222], ["C", 0.8333, 0.3333, 0.5222], ["C", 0.0, 0.6667, 0.5222], ["C", 0.0, 0.1667, 0.5222], ["Si", 0.1667, 0.5, 0.4815], ["Si", 0.3333, 0.8333, 0.4815], ["Si", 0.1667, 1.0, 0.4815], ["Si", 0.3333, 0.3333, 0.4815], ["Si", 0.5, 0.6667, 0.4815], ["Si", 0.5, 0.1667, 0.4815], ["Si", 0.6667, 0.5, 0.4815], ["Si", 0.8333, 0.8333, 0.4815], ["Si", 0.6667, 1.0, 0.4815], ["Si", 0.8333, 0.3333, 0.4815], ["Si", 0.0, 0.6667, 0.4815], ["Si", 0.0, 0.1667, 0.4815], ["C", 0.1667, 0.6667, 0.4679], ["C", 0.3333, 0.0, 0.4679], ["C", 0.1667, 0.1667, 0.4679], ["C", 0.3333, 0.5, 0.4679], ["C", 0.5, 0.8333, 0.4679], ["C", 0.5, 0.3333, 0.4679], ["C", 0.6667, 0.6667, 0.4679], ["C", 0.8333, 0.0, 0.4679], ["C", 0.6667, 0.1667, 0.4679], ["C", 0.8333, 0.5, 0.4679], ["C", 0.0, 0.8333, 0.4679], ["C", 0.0, 0.3333, 0.4679], ["Si", 0.1667, 0.6667, 0.4273], ["Si", 0.3333, 0.0, 0.4273], ["Si", 0.1667, 0.1667, 0.4273], ["Si", 0.3333, 0.5, 0.4273], ["Si", 0.5, 0.8333, 0.4273], ["Si", 0.5, 0.3333, 0.4273], ["Si", 0.6667, 0.6667, 0.4273], ["Si", 0.8333, 0.0, 0.4273], ["Si", 0.6667, 0.1667, 0.4273], ["Si", 0.8333, 0.5, 0.4273], ["Si", 0.0, 0.8333, 0.4273], ["Si", 0.0, 0.3333, 0.4273], ["C", 1.0, 0.5, 0.4138], ["C", 0.1667, 0.8333, 0.4138], ["C", 0.0, 0.0, 0.4138], ["C", 0.1667, 0.3333, 0.4138], ["C", 0.3333, 0.6667, 0.4138], ["C", 0.3333, 0.1667, 0.4138], ["C", 0.5, 0.5, 0.4138], ["C", 0.6667, 0.8333, 0.4138], ["C", 0.5, 1.0, 0.4138], ["C", 0.6667, 0.3333, 0.4138], ["C", 0.8333, 0.6667, 0.4138], ["C", 0.8333, 0.1667, 0.4138], ["Si", 1.0, 0.5, 0.3731], ["Si", 0.1667, 0.8333, 0.3731], ["Si", 0.0, 0.0, 0.3731], ["Si", 0.1667, 0.3333, 0.3731], ["Si", 0.3333, 0.6667, 0.3731], ["Si", 0.3333, 0.1667, 0.3731], ["Si", 0.5, 0.5, 0.3731], ["Si", 0.6667, 0.8333, 0.3731], ["Si", 0.5, 1.0, 0.3731], ["Si", 0.6667, 0.3333, 0.3731], ["Si", 0.8333, 0.6667, 0.3731], ["Si", 0.8333, 0.1667, 0.3731], ["C", 0.1667, 0.6667, 0.3595], ["C", 0.3333, 0.0, 0.3595], ["C", 0.1667, 0.1667, 0.3595], ["C", 0.3333, 0.5, 0.3595], ["C", 0.5, 0.8333, 0.3595], ["C", 0.5, 0.3333, 0.3595], ["C", 0.6667, 0.6667, 0.3595], ["C", 0.8333, 0.0, 0.3595], ["C", 0.6667, 0.1667, 0.3595], ["C", 0.8333, 0.5, 0.3595], ["C", 0.0, 0.8333, 0.3595], ["C", 0.0, 0.3333, 0.3595], ["H", 0.1667, 0.6667, 0.3365], ["H", 0.3333, 0.0, 0.3365], ["H", 0.1667, 0.1667, 0.3365], ["H", 0.3333, 0.5, 0.3365], ["H", 0.5, 0.8333, 0.3365], ["H", 0.5, 0.3333, 0.3365], ["H", 0.6667, 0.6667, 0.3365], ["H", 0.8333, 0.0, 0.3365], ["H", 0.6667, 0.1667, 0.3365], ["H", 0.8333, 0.5, 0.3365], ["H", 0.0, 0.8333, 0.3365], ["H", 0.0, 0.3333, 0.3365], ["Si", 0.0014, 0.4985, 0.0105], ["Si", 0.1585, 0.8272, 0.9998], ["Si", 0.0005, 0.0016, 0.9981], ["Si", 0.1722, 0.3375, 0.9996], ["Si", 0.3297, 0.6648, 0.9997], ["Si", 0.3361, 0.1686, 0.9972], ["Si", 0.4988, 0.5033, 0.9988], ["Si", 0.6655, 0.8337, 0.997], ["Si", 0.4991, 0.0, 0.9991], ["Si", 0.6721, 0.333, 0.9982], ["Si", 0.8309, 0.6684, 0.9999], ["Si", 0.8345, 0.166, 0.9983], ["C", 0.1666, 0.6675, 0.015], ["C", 0.3296, 0.9978, 0.0119], ["C", 0.1689, 0.1677, 0.0121], ["C", 0.3343, 0.502, 0.014], ["C", 0.4993, 0.833, 0.0123], ["C", 0.5035, 0.3351, 0.0114], ["C", 0.6656, 0.6684, 0.0128], ["C", 0.8328, 0.9996, 0.0121], ["C", 0.668, 0.1667, 0.0127], ["C", 0.8338, 0.501, 0.0137], ["C", 0.9977, 0.834, 0.0133], ["C", 0.0008, 0.331, 0.0138], ["Si", 0.1678, 0.6679, 0.0556], ["Si", 0.3322, 0.0, 0.0532], ["Si", 0.1677, 0.1666, 0.0532], ["Si", 0.3343, 0.5004, 0.054], ["Si", 0.5007, 0.8331, 0.0533], ["Si", 0.5002, 0.333, 0.053], ["Si", 0.6664, 0.6679, 0.0535], ["Si", 0.8323, 0.9991, 0.0531], ["Si", 0.6663, 0.1659, 0.0534], ["Si", 0.8322, 0.5, 0.0552], ["Si", 0.9995, 0.8345, 0.0538], ["Si", 0.9999, 0.3315, 0.0551], ["C", 0.1667, 0.5, 0.0676], ["C", 0.3333, 0.8333, 0.0676], ["C", 0.1667, 1.0, 0.0676], ["C", 0.3333, 0.3333, 0.0676], ["C", 0.5, 0.6667, 0.0676], ["C", 0.5, 0.1667, 0.0676], ["C", 0.6667, 0.5, 0.0676], ["C", 0.8333, 0.8333, 0.0676], ["C", 0.6667, 1.0, 0.0676], ["C", 0.8333, 0.3333, 0.0676], ["C", 0.0, 0.6667, 0.0676], ["C", 0.0, 0.1667, 0.0676], ["Si", 0.1667, 0.5, 0.1084], ["Si", 0.3333, 0.8333, 0.1084], ["Si", 0.1667, 1.0, 0.1084], ["Si", 0.3333, 0.3333, 0.1084], ["Si", 0.5, 0.6667, 0.1084], ["Si", 0.5, 0.1667, 0.1084], ["Si", 0.6667, 0.5, 0.1084], ["Si", 0.8333, 0.8333, 0.1084], ["Si", 0.6667, 1.0, 0.1084], ["Si", 0.8333, 0.3333, 0.1084], ["Si", 0.0, 0.6667, 0.1084], ["Si", 0.0, 0.1667, 0.1084], ["C", 0.1667, 0.6667, 0.122], ["C", 0.3333, 0.0, 0.122], ["C", 0.1667, 0.1667, 0.122], ["C", 0.3333, 0.5, 0.122], ["C", 0.5, 0.8333, 0.122], ["C", 0.5, 0.3333, 0.122], ["C", 0.6667, 0.6667, 0.122], ["C", 0.8333, 0.0, 0.122], ["C", 0.6667, 0.1667, 0.122], ["C", 0.8333, 0.5, 0.122], ["C", 0.0, 0.8333, 0.122], ["C", 0.0, 0.3333, 0.122], ["Si", 0.1667, 0.6667, 0.1626], ["Si", 0.3333, 0.0, 0.1626], ["Si", 0.1667, 0.1667, 0.1626], ["Si", 0.3333, 0.5, 0.1626], ["Si", 0.5, 0.8333, 0.1626], ["Si", 0.5, 0.3333, 0.1626], ["Si", 0.6667, 0.6667, 0.1626], ["Si", 0.8333, 0.0, 0.1626], ["Si", 0.6667, 0.1667, 0.1626], ["Si", 0.8333, 0.5, 0.1626], ["Si", 0.0, 0.8333, 0.1626], ["Si", 0.0, 0.3333, 0.1626], ["C", 1.0, 0.5, 0.176], ["C", 0.1667, 0.8333, 0.176], ["C", 0.0, 0.0, 0.176], ["C", 0.1667, 0.3333, 0.176], ["C", 0.3333, 0.6667, 0.176], ["C", 0.3333, 0.1667, 0.176], ["C", 0.5, 0.5, 0.176], ["C", 0.6667, 0.8333, 0.176], ["C", 0.5, 1.0, 0.176], ["C", 0.6667, 0.3333, 0.176], ["C", 0.8333, 0.6667, 0.176], ["C", 0.8333, 0.1667, 0.176], ["Si", 1.0, 0.5, 0.2168], ["Si", 0.1667, 0.8333, 0.2168], ["Si", 0.0, 0.0, 0.2168], ["Si", 0.1667, 0.3333, 0.2168], ["Si", 0.3333, 0.6667, 0.2168], ["Si", 0.3333, 0.1667, 0.2168], ["Si", 0.5, 0.5, 0.2168], ["Si", 0.6667, 0.8333, 0.2168], ["Si", 0.5, 1.0, 0.2168], ["Si", 0.6667, 0.3333, 0.2168], ["Si", 0.8333, 0.6667, 0.2168], ["Si", 0.8333, 0.1667, 0.2168], ["C", 0.1667, 0.6667, 0.2304], ["C", 0.3333, 0.0, 0.2304], ["C", 0.1667, 0.1667, 0.2304], ["C", 0.3333, 0.5, 0.2304], ["C", 0.5, 0.8333, 0.2304], ["C", 0.5, 0.3333, 0.2304], ["C", 0.6667, 0.6667, 0.2304], ["C", 0.8333, 0.0, 0.2304], ["C", 0.6667, 0.1667, 0.2304], ["C", 0.8333, 0.5, 0.2304], ["C", 0.0, 0.8333, 0.2304], ["C", 0.0, 0.3333, 0.2304], ["H", 0.1667, 0.6667, 0.2534], ["H", 0.3333, 0.0, 0.2534], ["H", 0.1667, 0.1667, 0.2534], ["H", 0.3333, 0.5, 0.2534], ["H", 0.5, 0.8333, 0.2534], ["H", 0.5, 0.3333, 0.2534], ["H", 0.6667, 0.6667, 0.2534], ["H", 0.8333, 0.0, 0.2534], ["H", 0.6667, 0.1667, 0.2534], ["H", 0.8333, 0.5, 0.2534], ["H", 0.0, 0.8333, 0.2534], ["H", 0.0, 0.3333, 0.2534], ["Nd", 0.4077, 0.1609, 0.7907], ["O", 0.1362, 0.7944, 0.9649], ["Nd", 0.9354, 0.7193, 0.8596], ["O", 0.1544, 0.5104, 0.8149], ["O", 0.0054, 0.5286, 0.6259], ["O", 0.1459, 0.717, 0.8532], ["Nd", 0.9331, 0.3247, 0.7958], ["O", 0.8554, 0.4603, 0.7629], ["O", 0.6232, 0.6162, 0.9054], ["O", 0.6739, 0.1632, 0.6832], ["O", 0.1775, 0.9744, 0.7777], ["O", 0.1398, 0.7273, 0.7221], ["O", 0.4742, 0.4037, 0.7761], ["O", 0.7045, 0.3496, 0.9633], ["O", 0.6266, 0.9838, 0.7449], ["Nd", 0.9038, 0.3444, 0.6578], ["O", 0.5056, 0.7097, 0.8214], ["O", 0.6523, 0.2186, 0.7963], ["O", 0.3173, 0.9766, 0.6787], ["O", 0.5263, 0.5088, 0.6265], ["Nd", 0.4546, 0.3728, 0.7229], ["O", 0.4926, 0.5118, 0.964], ["O", 0.8175, 0.148, 0.6268], ["O", 0.0007, 0.9999, 0.963], ["O", 0.3524, 0.7382, 0.7654], ["Nd", 0.6409, 0.254, 0.8528], ["O", 0.3912, 0.5413, 0.7304], ["La", 0.0609, 0.2112, 0.9281], ["O", 0.0947, 0.2488, 0.8699], ["O", 0.9776, 0.7598, 0.6748], ["La", 0.1744, 0.7488, 0.7989], ["O", 0.4417, 0.8796, 0.9105], ["Nd", 0.7215, 0.2316, 0.733], ["O", 0.1075, 0.3653, 0.762], ["O", 0.8282, 0.6554, 0.9651], ["O", 0.5983, 0.2231, 0.9024], ["Nd", 0.2156, 0.1275, 0.8668], ["Nd", 0.9574, 0.537, 0.9436], ["Nd", 0.1373, 0.0136, 0.6589], ["O", 0.1478, 0.4857, 0.6765], ["O", 0.879, 0.3186, 0.8453], ["Nd", 0.0973, 0.4708, 0.868], ["O", 0.9697, 0.9609, 0.6248], ["O", 0.0077, 0.3978, 0.9143], ["O", 0.6644, 0.8167, 0.6247], ["O", 0.8291, 0.0135, 0.9058], ["O", 0.7765, 0.728, 0.7574], ["O", 0.3496, 0.5971, 0.8822], ["Nd", 0.4964, 0.5077, 0.8641], ["O", 0.4338, 0.7927, 0.6929], ["O", 0.6893, 0.3446, 0.6267], ["Nd", 0.8638, 0.0773, 0.8558], ["O", 0.163, 0.849, 0.6246], ["O", 0.4872, 0.1772, 0.7374], ["Nd", 0.5005, 0.2038, 0.6584], ["O", 0.9, 0.4277, 0.7056], ["Nd", 0.2918, 0.9612, 0.9343], ["Nd", 0.3717, 0.9201, 0.7247], ["O", 0.9402, 0.7134, 0.8078], ["Nd", 0.8938, 0.6341, 0.7198], ["Nd", 0.9519, 0.919, 0.7903], ["Nd", 0.4521, 0.6705, 0.9308], ["Nd", 0.542, 0.3778, 0.9313], ["La", 0.4079, 0.8193, 0.8607], ["O", 0.6536, 0.5303, 0.6961], ["Nd", 0.6165, 0.9452, 0.6586], ["O", 0.3031, 0.6595, 0.9655], ["O", 0.3349, 0.6678, 0.6276], ["Nd", 0.1586, 0.5229, 0.7251], ["O", 0.6619, 0.8312, 0.9613], ["O", 0.3847, 0.9446, 0.8144], ["O", 0.8507, 0.0703, 0.8023], ["O", 0.3676, 0.319, 0.8968], ["O", 0.1453, 0.3158, 0.6261], ["O", 0.9836, 0.949, 0.8425], ["Nd", 0.7558, 0.6954, 0.6542], ["O", 0.4984, 0.0072, 0.9642], ["Nd", 0.7215, 0.524, 0.7918], ["Nd", 0.6025, 0.7669, 0.7258], ["O", 0.3233, 0.2641, 0.6815], ["Nd", 0.6702, 0.0833, 0.9282], ["Nd", 0.342, 0.5318, 0.7855], ["Nd", 0.3224, 0.4552, 0.655], ["O", 0.7334, 0.843, 0.685], ["O", 0.7103, 0.5145, 0.8439], ["O", 0.1185, 0.9712, 0.9046], ["O", 0.8504, 0.179, 0.9635], ["O", 0.1726, 0.3481, 0.9653], ["O", 0.4951, 0.0134, 0.626], ["Nd", 0.5912, 0.9489, 0.797], ["O", 0.3224, 0.1634, 0.6252], ["O", 0.6274, 0.0244, 0.8504], ["Nd", 0.8571, 0.8181, 0.9293], ["O", 0.9222, 0.6469, 0.9081], ["Nd", 0.1983, 0.7262, 0.661], ["O", 0.3486, 0.1715, 0.9616], ["O", 0.4181, 0.2517, 0.837]]}, "definitions": "The barrier for holes is the channel's valence edge less the insulator's, and that for electrons is the insulator's conduction edge less the channel's. By our own rule, the glass's valence edge passes over one filled level for every 20 anions, which in oxides usually puts it 0.2 to 0.7 eV under the highest, and with nitrogen can put it further. Its conduction edge passes over up to as many empty levels that are spread over fewer than ten atoms.", "notes_on_the_results": {"caveats": ["Half or more of this design's stacks partly crystallised, so its mean barriers aren't those of a wholly amorphous insulator."]}, "run_times": ["r²SCAN and HSE06 on the channel's crystal in our DFT code (8 atoms): 8 s on 16 vCPUs (Intel Xeon).", "melt, quench and vibrations of the glass with PET-MAD, 6 runs (95 atoms): 1,257 to 1,837 s each on 4 vCPUs (AMD EPYC).", "r²SCAN relaxation of the glass in our DFT code, 6 runs (95 atoms): 198 to 1,116 s each on 16 vCPUs (Intel Xeon).", "levels of the glass in our DFT code, once with HSE06 and twice with dielectric-dependent PBE0, 6 runs (95 atoms): 333 to 996 s each on 16 vCPUs (AMD EPYC, Intel Xeon).", "melt and quench of the insulator on the channel with PET-MAD, 10 runs (265 atoms): 1,030 to 1,501 s each on 16 vCPUs (AMD EPYC).", "r²SCAN relaxation of the stack in our DFT code, 10 runs (361 atoms): 321 to 881 s each on 16 vCPUs (Intel Xeon)."]}